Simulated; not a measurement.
{"title": "Co-reactant's ligand exchange, on hydroxylated α-Al₂O₃(0001), with 15.3 bridging OH per nm²: first AlH₃(NMe₃) binds at O–H and loses H as H₂; and in this step H₂O replaces the grafted group's H with OH, releasing H₂", "sort": "co-reactant's ligand exchange", "process": "Steps of this sort occur in a co-reactant's half-cycle of atomic layer deposition. These molecules and this surface are one of many combinations that were calculated for comparison, and need not be a working process.", "equation": "O–AlH₂(NMe₃)* + H₂O → O–AlH(OH)(NMe₃)* + H₂", "notation": "A star marks what is bound to the surface. The atoms before a grafted atom count the surface's hydrogens that its ligands have taken, and it may be bonded to more. NMe₃ is trimethylamine.", "surface": "hydroxylated α-Al₂O₃(0001), with 15.3 bridging OH per nm², carrying the product of O–H* + AlH₃(NMe₃) → O–AlH₂(NMe₃)* + H₂. Its Al atom is bonded to one O and one OH of the face's own", "molecules": ["AlH₃(NMe₃), trihydrido(trimethylamine)aluminium", "H₂O, water", "H₂, hydrogen"], "series": [{"series": "on several surfaces: first AlH₃(NMe₃) binds at X–H and loses H as H₂; and in this step H₂O replaces the grafted group's H with OH, releasing H₂", "what_changes": "the surface", "here": "hydroxylated α-Al₂O₃(0001), with 15.3 bridging OH per nm²"}, {"series": "on hydroxylated α-Al₂O₃(0001), with 15.3 bridging OH per nm²: first a precursor of Al binds at O–H and loses H as H₂; and in this step H₂O replaces the grafted group's H with OH, releasing H₂", "what_changes": "the rest of the precursor", "here": "AlH₃(NMe₃)"}], "method": {"slab": "The slab was cut from the bulk crystal, with 4 Al–O₃–Al layers, of which the lowest is held. Each outer Al was replaced by three H. Its back is bare and relaxed. The cell has r²SCAN+rVV10's own lattice constants. For this record DFT relaxed all but the 35 held atoms of the slab's 169 (Al₅₀C₃H₃₁NO₈₄), in a periodic cell of 12.58 by 12.58 Å at 120° (1.37 nm²) that is 25 Å high. Any DFT that went into making the slab beforehand, as for its lattice constants, was done in our DFT code, another plane-wave PAW code.", "dft": "Plane-wave PAW DFT in VASP 6.6.1, with a cutoff of 500 eV, the Γ point alone, Gaussian smearing of 0.01 eV and a dipole correction. Each gas is one molecule in a box, at the same cutoff. The PAW datasets are VASP's Al, C_GW_new, H_GW, N_GW_new and O_GW_new, whose projectors are applied in real space on slabs. Structures were converged on r²SCAN+rVV10's own forces, to 0.03 eV/Å unless a doubt says otherwise, by our optimiser, in which a learned potential only chooses the next point. Each energy is then a single point from a fresh start, with its total moment held at a whole number. Where a closed shell on a slab had orbitals that polarise easily, or a narrow gap, a start with opposed moments was tried too, and a triplet if that won, if the gap was narrow or, in r²SCAN+rVV10, if one atom had filled and empty levels close together. A molecule with a small gap was tried at other total moments. Other methods began from r²SCAN+rVV10's moments, and on a slab kept an open shell's total. The lowest state is given, and that search can miss a lower one. The values in HSE06-D3(BJ), rev-vdW-DF2 and RPBE are such single points on r²SCAN+rVV10's structures, and not those methods' own minima or saddles. RPBE has no dispersion term, so can put a state that dispersion binds, as it does a large adsorbed molecule, far too high. The values on a finer k-mesh are single points on the same structures. Short launches in RPBE start each run, seed its spins, and print the charges of r²SCAN+rVV10's orbitals, which they then hold still. Their energies and forces, of which VASP can warn, aren't used.", "search": "Paths were searched with the potential PET-MAD (PET-MAD-S 1.6, learned from r²SCAN without spin), with D3(BJ) added. From 8 choices of reacting atoms it relaxed 212 poses with the bonds half made, tried to climb from 32 of them to saddles, and drove the bonds from 20 other starts, and found 37 paths, repeats included. The choices were of these sorts: at the grafted Al, with the molecule's hydrogen going straight to the H; at the grafted Al, with the molecule's proton passed on by an OH bonded to two Al; at the grafted Al, with the molecule's proton passed on by an OH bonded to three Al. A second learned potential made 156 further searches for saddles and relaxed 200 poses of the adsorbed gas. The path that is given began as the second potential's proposal. 10 of the lowest paths were then tried in DFT. The record gives one that runs downhill from the gas if there is one, and otherwise the lowest, preferring those without side reactions. Each saddle has a negative curvature in DFT, and was followed down on both sides. A lower path, or another reaction altogether, may exist. Any barrier between the gas and the path's start wasn't searched for in DFT.", "zero_point_terms": "They are harmonic, from the vibrations of 10 atoms at and around the reacting bonds, with all the others held. Each is for r²SCAN+rVV10's own states, and needn't suit a method whose value is between others. DFT's are from central differences of 0.03 Å, which soften the turning of an X–H, so that a free H₂'s or HF's reads up to about 200i cm⁻¹. "}, "known_errors": ["This sort of step missed our check against measurements. Against 4 measured apparent activation energies, of silanes with silica's OH and of water with Al–CH₃, with zero-point terms added, r²SCAN+rVV10 was off by 0.27 eV on average (31% of their mean size), and too low in 2. On the same structures the error was 0.26 eV (30%) in HSE06-D3(BJ), 0.28 eV (33%) in rev-vdW-DF2, 0.48 eV (56%) in RPBE. Of 5 differences over 0.3 eV between those cases, r²SCAN+rVV10 had the right sign in 3, and was off by 0.45 eV (55%) on average. One reference was measured in supercritical CO₂, and one is our slope through two measured rates. No barrier of a metal precursor, or on a nitride, was checked. As a rough test of energies, one molecule's ligand exchanges in r²SCAN+rVV10 released this share of a whole cycle's measured heat, which includes the film's condensation: 72% for Al₂O₃. These checks, and any counts of repeated searches, are from calculations in our DFT code, another code. On our DFT code's structures for 81 cases, VASP's barriers and energies differed from that code's by a mean 0.016 eV in r²SCAN+rVV10 (1.4% of their mean size), by 0.009 eV or less in HSE06-D3(BJ) and RPBE (under 1%), and by 0.031 eV in rev-vdW-DF2 (3%). In the 38 quickest of 64 cases that were repeated whole, r²SCAN+rVV10's values differed by a median 0.013 eV (1%). But three of those searches ended with another path or site, and had values up to fourfold, or 1.5 eV, apart.", "In 97 random steps of this kind, searched with one potential, a second search with twice the tries found a path more than 0.1 eV lower, or one with no barrier, in 16, where barriers averaged 0.9 eV. Three slower ones hadn't ended, and neither search can find a mechanism that wasn't among its routes.", "In our DFT code, a finer k-mesh moved barriers and reaction energies by under 0.01 eV on average (under 1%), and by 0.17 eV at most.", "Energies are electronic ones, extrapolated to no smearing, with no zero-point, thermal or entropy terms and no spin–orbit coupling. They hold for this slab and coverage, and the slab's size wasn't varied for this case."], "reacting_bonds": {"site_and_mechanism": "at the grafted Al, with the molecule's hydrogen going straight to the H", "bonds_to_form": ["H171–H156", "Al154–O170"], "bonds_to_break": ["O170–H171", "Al154–H156"]}, "outcome": "One saddle was found on the path.", "values": [{"quantity": "barrier", "definition": "The energy of the saddle less that of the adsorbed complex. The path itself starts 0.13 eV above the latter, and no barrier between those two was calculated.", "eV": {"r²SCAN+rVV10": 0.43, "HSE06-D3(BJ)": 0.56, "rev-vdW-DF2": 0.42, "RPBE": 0.66, "r²SCAN+rVV10 on a finer k-mesh": 0.43}, "agreement": "The slab's 3 methods with dispersion span 0.14 eV, or 33% of r²SCAN+rVV10's value.", "zero_point_term_to_add_eV": {"r²SCAN+rVV10": -0.12}}, {"quantity": "saddle's energy from the gas", "definition": "The energy of the saddle less that of the reactants apart. It's negative where the saddle lies below the gas's level.", "eV": {"r²SCAN+rVV10": -0.28, "HSE06-D3(BJ)": -0.09, "rev-vdW-DF2": -0.23, "RPBE": 0.42, "r²SCAN+rVV10 on a finer k-mesh": -0.28}, "agreement": "The slab's 3 methods with dispersion agree on the sign, and span 0.19 eV, or 68% of r²SCAN+rVV10's value. RPBE, without dispersion, has the opposite sign to r²SCAN+rVV10.", "zero_point_term_to_add_eV": {"r²SCAN+rVV10": -0.02}}, {"quantity": "reverse barrier", "definition": "The energy of the saddle less that of the path's end.", "eV": {"r²SCAN+rVV10": 1.13, "HSE06-D3(BJ)": 1.1, "rev-vdW-DF2": 1.08, "RPBE": 1.16, "r²SCAN+rVV10 on a finer k-mesh": 1.13}, "agreement": "The slab's 3 methods with dispersion span 0.05 eV, or 4% of r²SCAN+rVV10's value.", "zero_point_term_to_add_eV": {"r²SCAN+rVV10": 0.05}}, {"quantity": "adsorption energy", "definition": "The energy of the adsorbed complex less that of the reactants apart. It's negative where the gas binds, before it reacts. Only places near the reacting sites were searched.", "eV": {"r²SCAN+rVV10": -0.71, "HSE06-D3(BJ)": -0.65, "rev-vdW-DF2": -0.64, "RPBE": -0.24, "r²SCAN+rVV10 on a finer k-mesh": -0.71}, "agreement": "The slab's 3 methods with dispersion agree on the sign, and span 0.07 eV, or 10% of r²SCAN+rVV10's value. RPBE, without dispersion, has the same sign as r²SCAN+rVV10.", "zero_point_term_to_add_eV": {"r²SCAN+rVV10": 0.1}}, {"quantity": "reaction energy", "definition": "The energy of the products apart less that of the reactants apart. It's negative where the step releases energy. The surface after was relaxed from this path's end, and may not be in its lowest form.", "eV": {"r²SCAN+rVV10": -1.3, "HSE06-D3(BJ)": -1.07, "rev-vdW-DF2": -1.21, "RPBE": -0.77, "r²SCAN+rVV10 on a finer k-mesh": -1.3}, "agreement": "The slab's 3 methods with dispersion agree on the sign, and span 0.23 eV, or 18% of r²SCAN+rVV10's value. RPBE, without dispersion, has the same sign as r²SCAN+rVV10.", "zero_point_term_to_add_eV": {"r²SCAN+rVV10": -0.14}}, {"quantity": "reaction energy to the lowest product found", "definition": "The same equation's energy, to the lowest product of a separate search over sites and conformers, which a learned potential proposed and DFT relaxed. No path to that product was calculated. This case's series take this value. Its route or site, before it relaxed: at the grafted Al, with the molecule's hydrogen going straight to the H. In it Al154 is bonded to H155, O170, O114, O128 and N158; O170 is bonded to H172 and Al154.", "eV": {"r²SCAN+rVV10": -1.4, "HSE06-D3(BJ)": -1.2, "rev-vdW-DF2": -1.31, "RPBE": -1.0, "r²SCAN+rVV10 on a finer k-mesh": -1.4}, "agreement": "The slab's 3 methods with dispersion agree on the sign, and span 0.20 eV, or 14% of r²SCAN+rVV10's value. RPBE, without dispersion, has the same sign as r²SCAN+rVV10."}, {"quantity": "reaction energy before anything leaves", "definition": "The energy of the path's end less that of the reactants apart.", "eV": {"r²SCAN+rVV10": -1.41, "HSE06-D3(BJ)": -1.19, "rev-vdW-DF2": -1.31, "RPBE": -0.75, "r²SCAN+rVV10 on a finer k-mesh": -1.41}, "agreement": "The slab's 3 methods with dispersion agree on the sign, and span 0.22 eV, or 16% of r²SCAN+rVV10's value. RPBE, without dispersion, has the same sign as r²SCAN+rVV10.", "zero_point_term_to_add_eV": {"r²SCAN+rVV10": -0.07}}, {"quantity": "desorption energy of what leaves", "definition": "The energy of the products apart less that of the path's end. It includes the surface's relaxation afterwards, and no barrier to it was searched for.", "eV": {"r²SCAN+rVV10": 0.1, "HSE06-D3(BJ)": 0.13, "rev-vdW-DF2": 0.1, "RPBE": -0.03, "r²SCAN+rVV10 on a finer k-mesh": 0.1}, "agreement": "The slab's 3 methods with dispersion agree on the sign, and span 0.03 eV.", "zero_point_term_to_add_eV": {"r²SCAN+rVV10": -0.07}}], "notes": ["Where two minima follow each other on the path, the saddle between them wasn't located. They can differ in conformation or in bonding.", "No rate is given, since the barrier or the vibrations that were calculated don't support one.", "HSE06-D3(BJ)'s exact exchange is on VASP's coarser grid (PRECFOCK = Fast). "], "states": {"about": "All of these are r²SCAN+rVV10's, unless a key names another method. An atom's number is its place in the cell, and a bonded neighbour is any atom within about 1.3 times the sum of the covalent radii, which at a saddle can be a mere contact. Energies count from the surface before the step, with any arriving gas far away. An imaginary wavenumber is from DFT's curvature along a direction that the optimiser's model gave, so its size is roughly a lower limit. Stiff vibrations are the harmonic ones above 1300 cm⁻¹, of the atoms around the reacting bonds alone. A slab's gap and edges are those of the whole thin slab at its k-points, surface states and underside included, so they aren't the material's own. Where a molecule has no bound empty level, its LUMO is a state of its box. The dipole is the whole cell's, and is positive where its positive end is on top. Bader's charges are from VASP's smooth valence density, in basins that critic2 found, and in tests lay up to 0.23 e from those of our DFT code (about 6% of Si's, and 10% of H's). ", "in_order": [{"state": "the surface before the step", "is": "a minimum", "lengths_Å": {"Al154–H156": 1.63}, "stiff_vibrations_per_cm": [1687, 1717, 3375], "bonded_neighbours_Å": {"Al154": "H155 1.63, H156 1.63, O114 1.79, O128 2.00, N158 2.15", "H156": "Al154 1.63"}, "bader_charges_e": {"Al154": 2.37, "H156": -0.72}, "gap_eV": {"r²SCAN+rVV10": 5.01, "HSE06-D3(BJ)": 5.66}, "band_edges_from_the_vacuum_eV": {"r²SCAN+rVV10": {"highest_filled": -5.55, "lowest_empty": -0.54}, "HSE06-D3(BJ)": {"highest_filled": -6.3, "lowest_empty": -0.64}}, "dipole_e_Å": 0.86}, {"state": "the arriving gas", "is": "a molecule of H₂O", "lengths_Å": {"O170–H171": 0.96}, "stiff_vibrations_per_cm": [1629, 3778, 3882], "bonded_neighbours_Å": {"O170": "H171 0.96, H172 0.96", "H171": "O170 0.96"}, "bader_charges_e": {"O170": -1.25, "H171": 0.62}, "homo_lumo_gap_eV": {"r²SCAN+rVV10": 7.19, "HSE06-D3(BJ)": 7.95}}, {"state": "the adsorbed complex", "is": "a minimum off the path, the lowest that was found with the gas whole, which may lie at another site", "energy_eV": -0.71, "lengths_Å": {"O170–H171": 0.97, "H172–O131": 1.73, "O170–H143": 2.01}, "stiff_vibrations_per_cm": [1666, 1682, 1730, 3297, 3375, 3579], "bonded_neighbours_Å": {"O131": "H153 0.98, Al112 1.82, Al103 1.96", "H143": "O124 0.97", "O170": "H171 0.97, H172 0.99", "H171": "O170 0.97", "H172": "O170 0.99"}, "bader_charges_e": {"O131": -1.51, "H143": 0.65, "O170": -1.34, "H171": 0.62, "H172": 0.67, "sum over the atoms from the gas": -0.05}, "gap_eV": {"r²SCAN+rVV10": 5.14, "HSE06-D3(BJ)": 5.73}, "dipole_e_Å": 0.64}, {"state": "the path's start", "is": "a minimum", "energy_eV": -0.58, "lengths_Å": {"H171–H156": 1.38, "Al154–O170": 3.87, "O170–H171": 1.02, "Al154–H156": 1.7}, "other_bonds_since_the_reactants": "O121–Al154 formed"}, {"state": "the saddle", "is": "a saddle", "energy_eV": -0.28, "lengths_Å": {"H171–H156": 0.84, "Al154–O170": 3.73, "O170–H171": 1.53, "Al154–H156": 1.9}, "angles_deg": {"O170–H171–H156": 173, "Al154–H156–H171": 119, "H171–O170–Al154": 24, "H156–Al154–O170": 33}, "stiff_vibrations_per_cm": [1303, 1690, 2959, 3403, 3812], "bonded_neighbours_Å": {"Al154": "H155 1.63, H156 1.90, O114 1.78, O128 1.92, O121 2.02, N158 2.12", "H156": "H171 0.84, Al154 1.90", "O170": "H172 0.96", "H171": "H156 0.84"}, "bader_charges_e": {"Al154": 2.42, "H156": -0.4, "O170": -1.3, "H171": 0.31}, "gap_eV": {"r²SCAN+rVV10": 4.69, "HSE06-D3(BJ)": 5.21}, "dipole_e_Å": 0.85, "other_bonds_since_the_reactants": "O121–Al154 formed"}, {"state": "intermediate 1", "is": "a minimum", "energy_eV": -0.47, "lengths_Å": {"H171–H156": 0.75, "Al154–O170": 3.25, "O170–H171": 2.64, "Al154–H156": 4.11}, "other_bonds_since_the_reactants": "O121–Al154 formed"}, {"state": "the path's end", "is": "a minimum", "energy_eV": -1.41, "lengths_Å": {"H171–H156": 0.75, "Al154–O170": 1.85, "O170–H171": 3.06, "Al154–H156": 4.05}, "stiff_vibrations_per_cm": [1579, 3442, 3838, 4253], "bonded_neighbours_Å": {"Al154": "H155 1.66, O170 1.85, O114 1.87, O128 1.96, O121 2.09, N158 2.14", "H156": "H171 0.75", "O170": "H172 0.96, Al154 1.85", "H171": "H156 0.75"}, "bader_charges_e": {"Al154": 2.45, "H156": -0.04, "O170": -1.42, "H171": 0.04}, "gap_eV": {"r²SCAN+rVV10": 4.64, "HSE06-D3(BJ)": 5.15}, "dipole_e_Å": 0.69, "other_bonds_since_the_reactants": "O121–Al154 formed"}, {"state": "the surface after the step", "is": "a minimum", "lengths_Å": {"Al154–O170": 1.85}, "stiff_vibrations_per_cm": [1573, 3443, 3831], "bonded_neighbours_Å": {"Al154": "H155 1.66, O170 1.85, O114 1.87, O128 1.96, O121 2.10, N158 2.15", "O170": "H172 0.96, Al154 1.85"}, "bader_charges_e": {"Al154": 2.45, "O170": -1.4}, "gap_eV": {"r²SCAN+rVV10": 4.54, "HSE06-D3(BJ)": 5.04}, "band_edges_from_the_vacuum_eV": {"r²SCAN+rVV10": {"highest_filled": -5.15, "lowest_empty": -0.61}, "HSE06-D3(BJ)": {"highest_filled": -5.72, "lowest_empty": -0.68}}, "dipole_e_Å": 0.68, "other_bonds_since_the_reactants": "O121–Al154 formed"}, {"state": "the leaving gas", "is": "a molecule of H₂", "lengths_Å": {"H171–H156": 0.74}, "stiff_vibrations_per_cm": [4376], "bonded_neighbours_Å": {"H156": "H171 0.74", "H171": "H156 0.74"}, "bader_charges_e": {"H156": 0.03, "H171": -0.03}, "homo_lumo_gap_eV": {"r²SCAN+rVV10": 10.86, "HSE06-D3(BJ)": 11.46}}]}, "structures": {"about": "Positions in Å of the reacting groups and the atoms that hold them, with the vacuum along +z. The slab is periodic in its plane, so two bonded atoms may be printed a cell apart. The minima and saddles are r²SCAN+rVV10's.", "the path's start": "O114 1.59 6.52 12.64; O121 0.70 4.26 12.64; O128 3.24 4.65 12.61; Al154 2.04 5.35 13.98; H155 3.23 6.17 14.78; H156 2.05 3.88 14.84; N158 0.67 5.97 15.52; O170 0.84 1.81 15.02; H171 1.34 2.70 14.96; H172 0.74 1.64 15.96", "the saddle": "O114 1.57 6.54 12.59; O121 0.73 4.27 12.70; O128 3.22 4.65 12.63; Al154 1.95 5.37 13.88; H155 3.08 6.06 14.83; H156 2.33 3.81 14.90; N158 0.56 5.68 15.46; O170 1.02 1.85 14.71; H171 1.81 3.16 14.85; H172 1.01 1.42 15.57", "the path's end": "O114 1.60 6.52 12.65; O121 0.72 4.30 12.65; O128 3.24 4.67 12.56; Al154 2.02 5.27 13.97; H155 3.21 6.08 14.81; H156 5.53 3.94 15.51; N158 0.62 5.84 15.49; O170 2.12 3.59 14.75; H171 5.01 4.44 15.29; H172 2.77 3.56 15.45"}, "run_times": ["search for the lowest product with the learned potential PET-MAD and D3(BJ), 2 runs (171 to 172 atoms): 578 to 727 s each on 16 vCPUs (AMD EPYC, Intel Xeon).", "first guesses at the step's saddles with the learned potential PET-MAD and D3(BJ), 2 runs (171 to 172 atoms): 414 to 645 s each on 16 vCPUs (AMD EPYC, Intel Xeon).", "relaxations with a learned potential, and not DFT, 3 runs (169 to 172 atoms): 44 to 49 s each on one shared H100.", "checks of the proposed structures with the learned potential PET-MAD and D3(BJ), 3 runs (171 to 172 atoms): 38 to 284 s each on 8 vCPUs (AMD EPYC, Intel Xeon).", "r²SCAN+rVV10 relaxation in VASP, with the learned potential PET-MAD choosing the steps, 18 runs (154 to 172 atoms): 372 to 3,191 s each on 32 vCPUs (AMD EPYC, Intel Xeon).", "r²SCAN+rVV10 single point in VASP, after a rough start in RPBE, 28 runs (154 to 172 atoms): 253 to 670 s each on 32 vCPUs (AMD EPYC, Intel Xeon).", "r²SCAN+rVV10 relaxation of a molecule in VASP, with the learned potential PET-MAD choosing the steps, 3 runs (2 to 17 atoms): 54 to 1,296 s each on 8 vCPUs (AMD EPYC, Intel Xeon).", "r²SCAN+rVV10 single point of a molecule in VASP, after a rough start in RPBE, 5 runs (2 to 17 atoms): 31 to 135 s each on 8 vCPUs (AMD EPYC, Intel Xeon).", "relaxations with the learned potential PET-MAD and D3(BJ), 2 runs (169 to 170 atoms): 242 to 256 s each on 16 vCPUs (AMD EPYC, Intel Xeon).", "search for the step's paths with the learned potential PET-MAD and D3(BJ) (172 atoms): 6,953 s on 16 vCPUs (AMD EPYC).", "searches for saddles and their ends with a learned potential, and not DFT, 3 runs (172 atoms): 23 to 326 s each on one shared H100.", "turning groups about their bonds, with no energies: 4 s on 4 vCPUs (AMD EPYC).", "r²SCAN+rVV10 search for saddles and their ends in VASP, with the learned potential PET-MAD choosing the steps (172 atoms): 18,167 s on 32 vCPUs (AMD EPYC).", "rev-vdW-DF2 single point in VASP, after a rough start in RPBE, 6 runs (169 to 172 atoms): 246 to 406 s each on 16 vCPUs (AMD EPYC, Intel Xeon).", "RPBE single point in VASP, after a rough start in RPBE, 6 runs (169 to 172 atoms): 262 to 290 s each on 16 vCPUs (AMD EPYC, Intel Xeon).", "HSE06-D3(BJ) single point in VASP, after a rough start in RPBE, 6 runs (169 to 172 atoms): 729 to 1,050 s each on 32 vCPUs (AMD EPYC, Intel Xeon).", "rev-vdW-DF2 single point of a molecule in VASP, after a rough start in RPBE, 2 runs (2 to 3 atoms): 29 to 31 s each on 8 vCPUs (AMD EPYC, Intel Xeon).", "RPBE single point of a molecule in VASP, after a rough start in RPBE, 2 runs (2 to 3 atoms): 15 to 17 s each on 8 vCPUs (AMD EPYC, Intel Xeon).", "HSE06-D3(BJ) single point of a molecule in VASP, after a rough start in RPBE, 2 runs (2 to 3 atoms): 19 to 25 s each on 8 vCPUs (AMD EPYC, Intel Xeon).", "r²SCAN+rVV10 force constants by finite differences in VASP, 5 runs (169 to 172 atoms): 4,481 to 7,715 s each on 32 vCPUs (AMD EPYC, Intel Xeon).", "r²SCAN+rVV10 force constants by finite differences in VASP, 2 runs (2 to 3 atoms): 218 to 363 s each on 8 vCPUs (AMD EPYC, Intel Xeon)."]}